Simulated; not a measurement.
{"formula": "Rb3TlF6", "space_group": "I4/mmm", "property": "band gap", "method": {"name": "HSE06, without phonons or spin–orbit coupling, but for the values that name the coupling", "program": "dft", "known_error": "In our tests on ten ionic halides to which it gave 4 to 6 eV, HSE06 was 1.1 to 2.6 eV narrower than the measured band gap."}, "notes": ["HSE06's band edges were sought on its k-mesh, at points where the ground state's bands lie at or near their edges, and where its own levels pointed to a narrower gap. So a place that symmetry doesn't fix is usually taken from those bands, and is only rough.", "The change that spin–orbit coupling makes to the gap is from HSE06 made self-consistent with it.", "Coordinates of k are in the reciprocal axes of the conventional cell.", "The remaining notes are on the crystal's structure and ground state.", "A real form can lie above another if it is made at high pressure or temperature. DFT can also misrank two forms, as r²SCAN puts rutile above anatase, and hcp Co above bcc."], "values": {"band_gap_eV": 4.93, "gap_type": "indirect", "valence_top_at": "zone-boundary point k = (0.5, 0.5, 0)", "conduction_bottom_at": "Γ", "least_direct_gap_eV": 5.87, "least_direct_gap_at": "near k = (0.17, 0.17, 0)", "band_gap_with_spin_orbit_eV": 4.9, "least_direct_gap_with_spin_orbit_eV": 5.84}, "structure": {"cell": {"a": 6.819, "c": 9.742}, "sites": [["Rb", "2a", 0, 0, 0], ["Rb", "4d", 0, 0.5, 0.25], ["Tl", "2b", 0, 0, 0.5], ["F", "4e", 0, 0, 0.269], ["F", "8j", 0.1876, 0.5, 0]], "relaxed_in": "r²SCAN", "starting_structure": "a calculated one from the Materials Project"}, "ground_state": {"method": "r²SCAN", "program": "dft", "energy_above_hull_meV_per_atom": 103, "band_gap_eV": 3.73, "band_gap_with_spin_orbit_eV": 3.71, "magnetic_order": "none"}, "notes_on_the_results": {"notes": ["The remaining notes are on the crystal's structure and ground state.", "The crystal lies 103 meV per atom above another structure of this formula, one built by analogy with a form of Rb₃TlCl₆, in space group P2_1/c."]}, "run_times": {"this_property": ["HSE06 single point with band energies, 2 runs (10 atoms): 10 s (16 k-points, bands at 1 k-point) and 14 s (3×3×3 k-mesh, bands at 4 k-points) on 16 vCPUs (AMD EPYC).", "HSE06+SOC single point with band energies (10 atoms, 16 k-points, bands at 1 k-point): 44 s on 16 vCPUs (AMD EPYC).", "Together these used 18 vCPU-minutes."]}}